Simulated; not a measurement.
{"formula": "ScSbSe3", "space_group": "R3m", "property": "relaxed structure and formation energy", "method": {"name": "r²SCAN+rVV10", "program": "dft", "known_error": "On layered crystals in our tests, it missed measured formation enthalpies by 0.08 eV per atom and volumes by 1.9% on average. Its competing phases and elements may have used any of our builds. Put on one zero, their energies agreed within 0.13 meV per atom in nine of ten, but about one magnetic run in fifty ended in another state."}, "notes": ["A learned potential took the relaxation's first steps, and DFT finished it. No distortion of lower symmetry was looked for, except any that an order of spins or orbitals brings, so the crystal may be unstable against one.", "The values with spin–orbit coupling rest on a further run, with no atom moved. All the others leave it out.", "The hull is built from a list of measured and predicted phases of these elements, in the same method. Most of those were relaxed by a learned potential and then loosely by DFT, which in a few left the potential's cell as it was.", "In our tests the cohesive energies of 22 transition metals missed by 0.4 eV per atom on average, and a compound carries its elements' errors in proportion.", "A label such as Se1 counts that element's sites, in the structure's order.", "The formation energy is relative to hcp Sc (ferromagnetic in r²SCAN+rVV10, unlike the real metal; the moments lower that metal by about 40 meV per Sc atom), rhombohedral Sb and trigonal Se.", "Without spin–orbit coupling, a narrow gap in r²SCAN+rVV10 of a compound of Sb, Te, Hg or Tl can be too wide as well as too narrow.", "With spin–orbit coupling a gap in r²SCAN+rVV10 is usually too narrow, so it needn't be nearer the real one than the gap without."], "values": {"formation_energy_eV_per_atom": -1.092, "energy_above_hull_meV_per_atom": 41, "cohesive_energy_eV_per_atom": 4.11, "band_gap_eV": 1.09, "gap_is_direct": false, "least_direct_gap_eV": 1.1, "density_g_per_cm3": 5.26, "volume_Å3_per_atom": 25.49, "magnetic_order": "none", "formation_energy_with_spin_orbit_eV_per_atom": -1.087, "band_gap_with_spin_orbit_eV": 0.83, "least_direct_gap_with_spin_orbit_eV": 0.83, "dimensions_of_bonding": 2, "is_polar": true, "nearest_neighbours_Å": {"Sc–Se": 2.63, "Sb–Se": 2.75}, "neighbours": {"Sc": "6 Se (3 at 2.63 and 3 at 2.83 Å) [ScSe₆ octahedron, angles 87 to 97°]", "Sb": "6 Se (3 at 2.75 and 3 at 3.05 Å)", "Se1": "3 Sc at 2.63 Å", "Se2": "3 Sc at 2.83 Å and 3 Sb at 3.05 Å", "Se3": "3 Sb at 2.75 Å"}, "shortest_distances_of_other_pairs_Å": {"Sc–Sc": 3.94, "Sb–Sb": 3.94}, "lowest_mixture_of_other_formulas": [{"formula": "Sb2Se3", "space_group": "Pnma", "share_of_atoms": 0.5, "formation_energy_eV_per_atom": -0.289, "structure_is_from": "the Materials Project"}, {"formula": "Sc2Se3", "space_group": "Fddd", "share_of_atoms": 0.5, "formation_energy_eV_per_atom": -1.976, "structure_is_from": "the Materials Project"}], "energy_above_that_mixture_meV_per_atom": 41}, "structure": {"cell": {"a": 3.935, "c": 28.501}, "sites": [["Sc", "3a", 0, 0, 0], ["Sb", "3a", 0, 0, 0.2031], ["Se", "3a", 0, 0, 0.38], ["Se", "3a", 0, 0, 0.6077], ["Se", "3a", 0, 0, 0.8157]], "relaxed_in": "r²SCAN+rVV10", "before_relaxation": {"source": "a calculated one, made by putting other elements into a structure from the Materials Project or the Crystallography Open Database and relaxing it with the learned potential PET-OMat", "space_group": "R3m", "cell": {"a": 3.982, "c": 29.167}, "sites": [["Sc", "3a", 0, 0, 0], ["Sb", "3a", 0, 0, 0.2059], ["Se", "3a", 0, 0, 0.3782], ["Se", "3a", 0, 0, 0.6084], ["Se", "3a", 0, 0, 0.8192]]}}, "notes_on_the_results": {"notes": ["Through its 6 Se, Sc shares edges with 6 Sc and 3 Sb, and corners with 3 Sb. Through its 6 Se, Sb shares edges with 3 Sc and 6 Sb, and corners with 3 Sc.", "The strongest bonds, judged by their lengths, form layers, and the shortest contact between those is Se–Se at 3.70 Å.", "Another structure of this formula, one from Alexandria in space group P2_1/m, lies 14 meV per atom below the crystal. That structure has a formation energy of −1.106 eV per atom and 26.3 Å³ per atom, and is listed with 10 atoms in its primitive cell. On its own mesh of k-points, that structure's gap is 0.8 eV in r²SCAN+rVV10 (a full calculation, which looks between those k-points, may find it up to 1 eV narrower, or closed).", "No moments survive from a start with parallel spins.", "The band gap is indirect, from a point near k = (0.04, 0.01, 1.5) to the zone-boundary point k = (0, 0, 1.5). At their nearest, the two edges' k-points lie 0.09 Å⁻¹ apart. The least direct gap lies at the zone-boundary point k = (0, 0, 1.5). Here k is in the reciprocal axes of the conventional cell."]}, "run_times": {"relaxation_and_ground_state": ["r²SCAN+rVV10 single point, 2 runs (5 atoms): 4 s (64 k-points) and 11 s (100 k-points, spin-polarised) on 4 vCPUs.", "r²SCAN+rVV10 relaxation, 2 runs (5 atoms): 7 s (100 k-points, 7 steps) and 54 s (392 k-points, 6 steps) on 4 vCPUs (Intel Xeon).", "r²SCAN+rVV10 single point with band energies, 4 runs (5 atoms, 100 k-points): from 5 s (bands at 13 k-points) to 7 s (bands at 19 k-points) on 4 vCPUs, summing to 23 s.", "r²SCAN+rVV10+SOC single point with band energies (5 atoms, 64 k-points, bands at 8 k-points): 18 s on 4 vCPUs (Intel Xeon Platinum 8259CL).", "r²SCAN+rVV10+SOC single point with band energies (5 atoms, 64 k-points, with a search for the band edges over many further k-points): 6 s on 16 vCPUs (AMD EPYC).", "Together these used 9.4 vCPU-minutes."]}}